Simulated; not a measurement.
{"step": "acac* + CH3CH2OH* → Hacac* + CH3CH2O*", "abbreviations": {"Hacac": "acetylacetone (enol), C5H8O2", "acac": "acetylacetonate, C5H7O2"}, "face": "Rh(111)", "about": "Part of a network of reactions for the thermal atomic layer deposition of Rh on itself. The slab was cut from the crystal at rev-vdW-DF2's lattice (a = 3.811 Å), and is 6.6 Å thick, with its lowest 50% of atoms held. In rev-vdW-DF2's tests of this slab with Cl, CO and an adatom, a finer k-mesh than the energies' moved an energy of adsorption by up to 0.01 eV (0.6%), a wider cell (where the site was the same) by 0.04 eV (2.1%), and more held layers by 0.06 eV (3.0%), where the percentages are of those energies' mean size. The clean slab has no moment in rev-vdW-DF2, but r²SCAN+rVV10 has a magnetic state that is 3 meV an atom lower, which isn't used.", "method": "Plane-wave PAW DFT in our DFT code. rev-vdW-DF2 made the structures and vibrations, from starts that learned potentials proposed, and r²SCAN+rVV10, optB88-vdW and RPBE are single points on those structures. optB88-vdW is close kin to rev-vdW-DF2, so their agreement shows little, and RPBE has no dispersion, so it binds large fragments too weakly. A star marks what is adsorbed. Each fragment is alone in its cell on a clean face, where a film that grows is crowded and rough. Energies are electronic, with no zero-point energy unless they say so. The slab is Rh100, with its lowest 50 atoms held, in a cell of 1.57 nm² by 25 Å, with a dipole correction. Its k-mesh is 2×2 shifted for structures and 3×3 for energies, which are extrapolated from a Gaussian smearing of 0.2 eV. Each energy had a search for lower electronic states. rev-vdW-DF2's also tested for a magnet, and the other methods have spin only where it found one. Wavenumbers are with the slab held still, so by the reduced mass the stretch of a bond to one of its atoms is too low, by up to about half where that atom is much the lighter. Reactants and products are each at their lowest found, and apart, from runs that aren't among those timed here. Atoms count as bonded within 1.22 times the sum of their covalent radii plus 0.1 Å, and hollows of different stacking aren't told apart.", "search": "The learned potential PET-MAD began 18 scans and 40 guesses with the bonds half made, and refined the lowest, which it also tried at 24 other places. Another learned potential climbed from 32 copies of the lowest tops. DFT tried 3 of the lowest paths, and a lower one may exist. Moves between sites and conformers are taken to be faster than the step. One calculator jumped between all these structures, which is the likely cause of any warning on its trajectory's energy.", "known_errors": ["Against 15 barriers of small molecules on Ru, Rh, Ir and NiAl, derived from measurements (three are those of functionals that match molecular beams, one of them RPBE), the mean absolute error was 0.41 eV (46% of the mean size) in rev-vdW-DF2, 0.50 (55%) in r²SCAN+rVV10, 0.35 (39%) in optB88-vdW and 0.16 (18%) in RPBE. On average rev-vdW-DF2 put the 7 from the gas 0.56 eV (77%) too low, the 5 splittings on the surface 0.29 eV (31%) too low and the 3 recombinations 0.28 eV (22%) too high. In rev-vdW-DF2, 29 differences between them of over 0.2 eV (0.87 on average) were 58% off, and 86% had the right sign. So rev-vdW-DF2 missed our pass mark (0.2 eV and 25%, with differences under 50% off and 85% right in sign). RPBE met it. Trends between faces are barely tested. No measured case had a halogen, a precursor or a large ligand, or was on Mo or a silicide.", "A random 162 steps were searched again on PET-MAD alone, about three times as hard and from another seed. In rev-vdW-DF2 its top was over 0.1 eV lower (about 14% of a typical barrier) in 24, and that much higher in 11. Only 10 of the lower ones were converged saddles that lead to the products, and those were at most 0.5 eV lower.", "As a test of the program alone, VASP made r²SCAN+rVV10 single points on the same structures for 1099 steps of smaller fragments without spin. Its barriers differed from our DFT code's by a mean 0.004 eV (0.6% of their mean size), and by at most 0.03."], "outcome": "The top is a saddle that was converged on DFT's forces, with a negative curvature along its mode. DFT relaxations from its two sides gave the structures before and after it. Those could stop at 0.05 eV/Å, so either may be a shelf and no true minimum.", "top_above_the_reactants_eV": {"rev-vdW-DF2": 0.11, "r²SCAN+rVV10": 0.14, "optB88-vdW": 0.13, "RPBE": 0.3, "range": "0.19 eV, 112% of their mean size (0.03 eV without RPBE)"}, "reaction_energy_eV": {"rev-vdW-DF2": -0.13, "r²SCAN+rVV10": -0.17, "optB88-vdW": -0.09, "RPBE": 0.04, "range": "0.21 eV, 195% of their mean size (0.08 eV without RPBE)", "signs": "differ, but only by RPBE's"}, "rates": {"about": "By transition-state theory, at kT/h over the highest in free energy of the top and the two sides, with no tunnelling, diffusion or count of equivalent paths. Where two fragments meet, a constant is per site, and is to be multiplied by both coverages. The adsorbate's atoms vibrate harmonically on a rigid slab, with imaginary modes and those under 50 cm⁻¹ raised to that, which understates the entropy of what is loosely bound.", "°C": [200, 300, 400], "forward": {"rev-vdW-DF2_zero_point_change_to_the_top_eV": -0.1, "rev-vdW-DF2_prefactor_over_the_top_at_300_°C_per_s": "6.7e+11", "log10_rate_constant_per_s": {"rev-vdW-DF2": [11.7, 11.7, 11.7], "r²SCAN+rVV10": [11.4, 11.4, 11.5], "optB88-vdW": [11.5, 11.5, 11.5], "RPBE": [9.6, 10.0, 10.3], "range": [2.1, 1.7, 1.4], "range_without_RPBE": [0.3, 0.3, 0.2]}}, "backward": {"rev-vdW-DF2_zero_point_change_to_the_top_eV": -0.12, "rev-vdW-DF2_prefactor_over_the_top_at_300_°C_per_s": "4.0e+12", "log10_rate_constant_per_s": {"rev-vdW-DF2": [11.4, 11.6, 11.8], "r²SCAN+rVV10": [10.6, 11.0, 11.2], "optB88-vdW": [11.5, 11.7, 11.9], "RPBE": [11.1, 11.4, 11.6], "range": [0.9, 0.7, 0.7], "range_without_RPBE": [0.9, 0.7, 0.7]}}}, "in_rev-vdW-DF2": {"apart": {"acac*": "C to 1 Rh (×3); O to 2 Rh; O to 1 Rh", "CH3CH2OH*": "O to 1 Rh", "CH3CH2O*": "O to 3 Rh", "Hacac*": "C to 1 Rh (×3); O to 1 Rh (×2)"}, "along_the_path": {"before": {"eV_against_the_top_on_the_structures_mesh": -0.3, "parting_O22–H23_Å": 1.0, "forming_O6–H23_Å": 1.7, "bonded": "C to 1 Rh (×3); O to 1 Rh (×3)"}, "top": {"eV_against_the_top_on_the_structures_mesh": 0.0, "parting_O22–H23_Å": 1.41, "forming_O6–H23_Å": 1.09, "bonded": "C to 1 Rh (×3); O to 1 Rh (×3)"}, "after": {"eV_against_the_top_on_the_structures_mesh": -0.09, "parting_O22–H23_Å": 1.56, "forming_O6–H23_Å": 1.03, "bonded": "C to 1 Rh (×2); O to 1 Rh (×2); C to 2 Rh; O to 2 Rh"}}, "at_the_top": {"bonds_to_the_slab_Å": {"C5–Rh(s)": [2.13], "O6–Rh(s)": [2.21], "C7–Rh(s)": [2.22], "C9–Rh(s)": [2.2], "O14–Rh(s)": [2.06], "O22–Rh(s)": [2.07]}, "own_bonds_Å": {"C1–C5": 1.5, "C5–O6": 1.41, "C5–C7": 1.45, "C7–C9": 1.48, "C9–C10": 1.51, "C9–O14": 1.34, "C15–C19": 1.52, "C19–O22": 1.42}, "bader_charge_e": -0.8, "bader_charges_e": {"C1": 0.02, "C5": 0.43, "O6": -1.05, "C7": -0.13, "C9": 0.59, "C10": 0.02, "O14": -1.0, "C15": 0.02, "C19": 0.51, "O22": -1.03}, "work_function_eV": {"clean": 5.42, "with_it": 4.7}, "d_band_centre_of_the_bonded_atoms_when_clean_eV": -1.77, "largest_move_of_a_slab_atom_Å": 0.11, "wavenumbers_cm-1": "45i 47 66 102 113 122 131 161 176 200 213 220 228 244 264 277 302 344 366 419 444 456 508 554 564 746 763 841 861 891 936 965 976 993 1009 1054 1073 1098 1127 1145 1208 1216 1246 1264 1319 1339 1343 1345 1361 1395 1407 1409 1415 1418 1424 1425 1775 2661 2825 2853 2898 2904 2907 2963 2971 2986 3017 3022 3039", "structure_Å": "C1 0.00 0.00 2.98; H2 0.54 -0.95 2.91; H3 0.68 0.82 2.68; H4 -0.31 0.17 4.03; C5 -1.23 -0.03 2.11; O6 -1.97 1.17 2.14; C7 -2.06 -1.21 1.95; H8 -3.14 -1.02 2.13; C9 -1.65 -2.62 2.12; C10 -2.45 -3.46 3.09; H11 -3.53 -3.25 3.02; H12 -2.28 -4.53 2.90; H13 -2.12 -3.23 4.12; O14 -0.35 -2.94 2.05; C15 -0.09 5.30 3.35; H16 0.70 5.67 4.02; H17 -1.06 5.35 3.87; H18 -0.14 5.98 2.48; C19 0.20 3.88 2.90; H20 1.18 3.86 2.35; H21 0.31 3.21 3.77; O22 -0.82 3.35 2.07; H23 -1.37 2.07 2.27; Rh(s) -1.02 -0.60 0.07; Rh(s) -2.43 1.64 0.03; Rh(s) -2.39 -3.03 0.08; Rh(s) 0.30 -3.02 0.10; Rh(s) -1.04 3.97 0.11"}}, "notes": ["Whatever has over nine atoms other than H is in a wider cell than the rest. Each energy is taken against its own cell's clean slab."], "notes_on_the_results": {"doubts": ["The minimum just before the top, with the reactants side by side, lies 0.19 eV below them apart, so the barrier from there is that much higher."]}, "run_times": ["a search for a fragment's poses with the learned potential PET-MAD (114 atoms): 897 s on 16 vCPUs (AMD EPYC).", "a search for a step's saddles with the learned potential PET-MAD (123 atoms): 2,352 s on 16 vCPUs (AMD EPYC).", "rev-vdW-DF2 search for a saddle and its ends in our DFT code, with the learned potential PET-MAD choosing the steps, 2 runs (123 atoms): 1,131 to 1,819 s each on 16 vCPUs (AMD EPYC).", "rev-vdW-DF2 relaxation of a slab in our DFT code (100 atoms): 59 s on 16 vCPUs (AMD EPYC).", "rev-vdW-DF2 single point on a slab in our DFT code, with a search for lower electronic states, 3 runs (100 to 123 atoms): 37 to 1,481 s each on 16 vCPUs (AMD EPYC).", "r²SCAN+rVV10 single point on a slab in our DFT code, with a search for lower electronic states, 2 runs (100 to 123 atoms): 352 to 748 s each on 16 vCPUs (AMD EPYC).", "optB88-vdW single point on a slab in our DFT code, with a search for lower electronic states, 2 runs (100 to 123 atoms): 75 to 191 s each on 16 vCPUs (AMD EPYC).", "RPBE single point on a slab in our DFT code, with a search for lower electronic states, 2 runs (100 to 123 atoms): 57 to 183 s each on 16 vCPUs (AMD EPYC).", "searches for saddles and their ends with a learned potential, and not DFT (123 atoms): 25 s on one shared H100.", "rev-vdW-DF2 force constants of an adsorbate by finite differences in our DFT code, 4 runs (123 atoms): 1,058 to 2,140 s each on 16 vCPUs (AMD EPYC)."]}